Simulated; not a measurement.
{"formula": "Sr8Bi5Sb", "space_group": "I-4", "property": "relaxed structure and formation energy", "method": {"name": "r²SCAN+rVV10", "program": "our DFT code"}, "notes": ["A learned potential took the relaxation's first steps, and DFT finished it. No distortion of lower symmetry was looked for, except any that an order of spins or orbitals brings, so the crystal may be unstable against one.", "The hull is built from a list of measured and predicted phases of these elements, in the same method. Most of those were relaxed by a learned potential and then loosely by DFT, which in a few left the potential's cell as it was.", "Without spin–orbit coupling, which lowers free atoms of Tl, Pb, Bi and Po, the cohesive energy is too high.", "The states at the Fermi level are averaged over about 0.1 eV.", "A label such as Sr1 counts that element's sites, in the structure's order.", "Our list of phases has no other structure of this formula, so none was compared."], "caution": "Some of these results are doubtful; see the notes after them.", "values": {"formation_energy_eV_per_atom": -1.121, "energy_above_hull_meV_per_atom": 23, "cohesive_energy_eV_per_atom": 3.34, "band_gap_eV": 0.0, "states_at_fermi_level_per_eV_per_atom": 0.79, "unenhanced_sommerfeld_coefficient_mJ_per_K2_per_mol_of_atoms": 1.87, "density_g_per_cm3": 6.06, "volume_Å3_per_atom": 36.54, "magnetic_order": "none", "formation_energy_with_spin_orbit_eV_per_atom": -1.136, "band_gap_with_spin_orbit_eV": 0.0, "states_at_fermi_level_with_spin_orbit_per_eV_per_atom": 0.42, "dimensions_of_bonding": 3, "is_polar": false, "nearest_neighbours_Å": {"Sr–Sb": 3.34, "Sr–Bi": 3.38}, "neighbours": {"Sr1": "1 Sb at 3.34 Å, 5 Bi at 3.38 to 3.62 Å and 3 Sr (1 at 3.83, 1 at 3.88 and 1 at 3.91 Å)", "Sr2": "5 Bi at 3.38 to 3.61 Å, 1 Sb at 3.57 Å and 3 Sr (1 at 3.82, 1 at 3.83 and 1 at 3.88 Å)", "Bi1": "8 Sr (4 at 3.39 and 4 at 3.62 Å)", "Bi2": "8 Sr at 3.38 to 3.62 Å", "Sb": "8 Sr (4 at 3.34 and 4 at 3.57 Å)"}, "lowest_mixture_of_other_formulas": [{"formula": "Sr4Bi3", "space_group": "Pbam", "share_of_atoms": 0.833, "formation_energy_eV_per_atom": -1.121, "structure_is_by_analogy": true}, {"formula": "Sr4Sb3", "space_group": "Pbam", "share_of_atoms": 0.167, "formation_energy_eV_per_atom": -1.261, "structure_is_from": "OQMD"}], "energy_above_that_mixture_meV_per_atom": 23}, "structure": {"cell": {"a": 10.072, "c": 10.086}, "sites": [["Sr", "8g", 0.0723, 0.1803, 0.3023], ["Sr", "8g", 0.0728, 0.3248, 0.9511], ["Bi", "2a", 0, 0, 0], ["Bi", "8g", 0.1238, 0.2504, 0.6268], ["Sb", "2c", 0, 0.5, 0.25]], "relaxed_in": "r²SCAN+rVV10", "before_relaxation": {"source": "a calculated one from the Alexandria database", "space_group": "I-4", "cell": {"a": 10.175, "c": 10.2}, "sites": [["Sr", "8g", 0.0716, 0.1816, 0.3031], ["Sr", "8g", 0.0725, 0.3246, 0.9511], ["Bi", "2a", 0, 0, 0], ["Bi", "8g", 0.1237, 0.2507, 0.6272], ["Sb", "2c", 0, 0.5, 0.25]]}}, "notes_on_the_results": {"notes": ["The values with spin–orbit coupling rest on a further run, with no atom moved. All the others leave it out. In our tests on six compounds, our DFT code and VASP differed by 0.01 eV per atom on average in the coupling's effect on the formation energy. The coupling's change in the states at the Fermi level is only rough, above all near a band's edge, since its tetrahedra aren't corrected for the bands' curvature.", "The formation energy is relative to fcc Sr (ferromagnetic in r²SCAN+rVV10, unlike the real metal; the moments lower that metal by about 8 meV per Sr atom), rhombohedral Bi and rhombohedral Sb.", "The Sr₄Bi₃ in the mixture lies 22 meV per atom below a measured form, which is in space group I-43d (COD 4344124).", "The relaxed crystal is itself among the listed phases, one from Alexandria.", "No lower state came from starting with parallel or opposed spins.", "Its Fermi level lies about 0.6 eV below a gap of about 1.5 eV, with 2 holes between them for every 14 atoms.", "Spin–orbit coupling's change in the states at the Fermi level is so large that it may come from a sharp peak in the density of states, and is then unreliable."], "on_the_method": {"known_error": "On compounds with a large volume per atom in our tests, it missed measured formation enthalpies by 0.06 eV per atom and volumes by 1.7% on average. Its competing phases and elements may have used any of our builds. Put on one zero, their energies agreed within 0.13 meV per atom in nine of ten, but about one magnetic run in fifty ended in another state."}}, "run_times": {"relaxation_and_ground_state": ["The learned potential PET-MAD, first guess at the structure, which DFT may not use (14 atoms): 9 s on 4 vCPUs (AMD EPYC).", "Our DFT code, r²SCAN+rVV10 single point, 2 runs (14 atoms): 16 s (4×4×4 k-mesh, light settings) and 29 s (3×3×3 k-mesh, spin-polarised) on 4 vCPUs (AMD EPYC).", "Our DFT code, r²SCAN+rVV10 single point, 7 runs (spin-polarised, light settings): from 11 s (28 atoms, 32 k-points) to 29 s (14 atoms, 4×4×4 k-mesh) on 16 vCPUs (AMD EPYC), summing to 2.0 min.", "Our DFT code, r²SCAN+rVV10 relaxation, 2 runs (14 atoms): 15 s (72 k-points, 4 steps) and 16 s (192 k-points, 2 steps) on 16 vCPUs (AMD EPYC).", "Our DFT code, r²SCAN+rVV10 single point with band energies (14 atoms, 96 k-points, bands at 89 k-points): 18 s on 16 vCPUs (AMD EPYC).", "Our DFT code, r²SCAN+rVV10 single point with density of states (14 atoms, 32 k-points, 256-point k-mesh for the density of states): 17 s on 16 vCPUs (AMD EPYC).", "Our DFT code, r²SCAN+rVV10+SOC single point with density of states (14 atoms, 32 k-points, 256-point k-mesh for the density of states): 51 s on 16 vCPUs (AMD EPYC).", "Together these used 67 vCPU-minutes."]}}